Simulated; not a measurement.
{"formula": "MnPd3", "space_group": "I4/mmm", "property": "altermagnetism and spin splitting", "method": {"name": "r²SCAN", "program": "dft", "known_error": "Its classing of a given order agreed with a second analysis for all 137 antiferromagnets in our tests, so it is as sure as the calculated order and structure."}, "notes": ["The remaining notes are on the crystal's structure and ground state.", "r²SCAN can give a metal moments that are too large, or that the real one lacks, and can choose the wrong order."], "values": {"is_altermagnet": false, "largest_spin_moment_within_a_sphere_μB": 4.2}, "measured": ["Measured: ordered moment 4.1 μB (tetragonal, for Mn, 77 K).", "Measured: ordered moment 4 μB (powder, for Mn, neutron diffraction).", "Measured: ordered moment 4.1 μB (long-period Cu3Au-type superlattice, powder, for Mn, neutron diffraction)."], "structure": {"cell": {"a": 3.897, "c": 15.656}, "sites": [["Mn", "4e", 0, 0, 0.1243], ["Pd", "4c", 0, 0.5, 0], ["Pd", "4d", 0, 0.5, 0.25], ["Pd", "4e", 0, 0, 0.3749]], "relaxed_in": "r²SCAN", "starting_structure": "a measured one from the Crystallography Open Database"}, "ground_state": {"method": "r²SCAN", "program": "dft", "energy_above_hull_meV_per_atom": 0, "magnetic_order": "antiferromagnetic"}, "notes_on_the_results": {"notes": ["In the calculated order, spins are parallel out to 3.90 Å, and opposed in all of the Mn–Mn pairs at 4.81 Å and in none at 5.51 Å. The real crystal's pattern can be another.", "It isn't an altermagnet, since a translation takes one spin's atoms to the other's, which makes the two spins' bands the same at every k-point. None of the orders that were searched is one."]}}